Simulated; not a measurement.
{"formula": "CsCuFe2I8", "space_group": "C2/m", "property": "electric field gradients and quadrupole couplings", "method": {"name": "r²SCAN+U+rVV10 (U = 2.5 eV on Fe)", "program": "dft", "known_error": "In our tests on 74 crystals, none a known magnet or with a U, 83 quadrupole couplings lay typically 10% from the measured ones, but small ones can be far off, and in four salts with nearly degenerate d orbitals Fe's Mössbauer splittings were mostly 1.6 to 3 times too large."}, "notes": ["The gradients are for atoms at rest. Vzz is the tensor's principal value of largest size. A coupling is the size of eQVzz/h, for the isotope's tabulated quadrupole moment Q (Stone, IAEA, INDC(NDS)-0833, 2021). A site's number counts its element's sites in the structure's order.", "Spin–orbit coupling is left out, which can move the gradients at and beside I. In our tests it moved some heavy elements' by next to nothing, and Bi's in Bi₂Se₃ by over half.", "The gradients are those of the magnetic state, whose order, uneven filling of the orbitals or slight distortion can give a site a gradient or an asymmetry that the structure's symmetry forbids. Where it makes a site's atoms differ, the largest is given. An NQR line leaves out the hyperfine field of that order, which would split it.", "The remaining notes are on the crystal's structure and ground state.", "r²SCAN binds monovalent Cu in halides too weakly against divalent Cu and the metal, by 0.3 to 0.5 eV for each Cu atom in our tests against measurement. So it makes the real CuCl, CuBr and CuI unstable, and halides with less Cu too stable.", "In our tests on five chlorides and bromides, the gap in r²SCAN with a U was up to 1.5 eV too narrow.", "r²SCAN+U+rVV10 can choose the wrong magnetic order, or give one to a crystal that really has none."], "caution": "Some of these results are doubtful; see the notes after them.", "structure": {"cell": {"a": 11.474, "b": 8.08, "c": 10.561, "beta": 100.79}, "sites": [["Cs", "2a", 0, 0, 0], ["Cu", "2c", 0, 0, 0.5], ["Fe", "4i", 0.3937, 0, 0.7103], ["I", "4i", 0.2349, 0, 0.5036], ["I", "4i", 0.3214, 0, 0.9253], ["I", "8j", 0.0326, 0.2508, 0.6997]], "relaxed_in": "r²SCAN+U+rVV10 (U = 2.5 eV on Fe)", "starting_structure": "a calculated one from the Alexandria database"}, "values": {"sites": {"Cs": {"Vzz_1e21_V_per_m2": -5.64, "asymmetry": 0.59, "isotope": "133Cs", "quadrupole_coupling_size_MHz": 0.468, "highest_NQR_line_MHz": 0.097}, "Cu": {"Vzz_1e21_V_per_m2": 1.43, "asymmetry": 0.49, "Vzz_axis": "at 79° to its shortest bond (to I)", "isotope": "63Cu", "quadrupole_coupling_size_MHz": 7.61, "highest_NQR_line_MHz": 3.95}, "Fe": {"Vzz_1e21_V_per_m2": -1.57, "asymmetry": 0.91}, "I1": {"Vzz_1e21_V_per_m2": 30.7, "asymmetry": 0.64, "isotope": "127I", "quadrupole_coupling_size_MHz": 510, "highest_NQR_line_MHz": 143}, "I2": {"Vzz_1e21_V_per_m2": 31.0, "asymmetry": 0.13, "isotope": "127I", "quadrupole_coupling_size_MHz": 515, "highest_NQR_line_MHz": 154}, "I3": {"Vzz_1e21_V_per_m2": 38.0, "asymmetry": 0.33, "isotope": "127I", "quadrupole_coupling_size_MHz": 632, "highest_NQR_line_MHz": 186}}}, "ground_state": {"method": "r²SCAN+U+rVV10", "program": "dft", "energy_above_hull_meV_per_atom": 107, "magnetic_order": "antiferromagnetic"}, "notes_on_the_results": {"notes": ["By Löwdin's projections, Cu's d orbitals hold 9.80 electrons, and dxy + dx²−y² − (dxz + dyz)/2 − dz² is −0.01, with z along the axis of Vzz. These counts move charge from anions to cations, so they compare only between sites with like neighbours, and to about 0.03 electron. A positive imbalance makes Vzz more positive, but uneven p orbitals, which aren't counted, often outweigh it.", "Where the asymmetry is near 1, Vzz's sign and axis say little."]}, "run_times": {"this_property": ["r²SCAN+U+rVV10 single point with electric field gradients (24 atoms, 48 k-points, spin-polarised): 3.2 min on 16 vCPUs (Intel Xeon).", "r²SCAN+U+rVV10 single point (24 atoms, 48 k-points, spin-polarised): 2.7 min on 16 vCPUs (Intel Xeon).", "Together these used 95 vCPU-minutes."]}}